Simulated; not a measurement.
{"formula": "Bi2O3", "space_group": "P2_1/c", "property": "point defect", "of": {"defect": "Sn on Bi's site", "site": ["Bi", "4e", 0.2103, 0.5943, 0.0732]}, "method": {"name": "r²SCAN supercell at one k-point, searched from several starting structures in PBEsol, corrected for its size, and set against HSE06's band edges", "program": "VASP 6.6.1, with our DFT code for the band edges and the permittivity, and pydefect 0.10.1 for the correction"}, "notes": ["Only the nearest neighbours are listed, so longer bonds may be left out. In such a compound of Bi, HSE06's gap may be too wide as well as too narrow, and the levels' depths err with it. The edges' error also passes into the formation energies of charged states, and of those with a shallow or localised carrier.", "The remaining notes are on the crystal's structure and ground state.", "With spin–orbit coupling a gap in r²SCAN is usually too narrow, so it needn't be nearer the real one than the gap without."], "caution": "The crystal's structure or ground state is in some doubt; see the notes after the results.", "values": {"host_band_gap_eV": 3.34, "stable_charges": [1, -1], "transition_levels": [{"charges": "+1/-1", "above_valence_band_eV": 1.59, "below_conduction_band_eV": 1.74}], "formation_energy_with_fermi_level_at_valence_band_top_eV": {"+1": 0.14, "0": 1.9, "-1": 3.33}, "formation_energy_with_fermi_level_in_mid_gap_eV": 1.66, "growth_for_these_energies": {"favours_the_defect": "most", "chemical_potentials_from_elements_at_0_K_eV": {"Sn": -1.55, "Bi": 0.0}, "in_equilibrium_with": ["elemental Bi", "solid Bi₂Sn₂O₇ from OQMD"]}, "capture_of_a_carrier": {"charge_before": 0, "captures": "electron", "zero_phonon_line_eV": 1.91, "relaxation_energy_eV": 0.99, "mean_phonon_energy_meV": 43, "huang_rhys_factor": 22.8, "classical_barrier_to_nonradiative_capture_eV": 0.22, "emission_peak_if_radiative_eV": 0.93, "emission_width_at_300_K_eV": 0.59}}, "structure": {"cell": {"a": 9.309, "b": 7.342, "c": 10.114, "beta": 102.54}, "sites": [["Bi", "4e", 0.073, 0.1275, 0.1643], ["Bi", "4e", 0.2103, 0.5943, 0.0732], ["Bi", "4e", 0.2909, 0.1152, 0.9335], ["Bi", "4e", 0.4149, 0.5958, 0.8189], ["O", "4e", 0.0712, 0.1324, 0.825], ["O", "4e", 0.2163, 0.5614, 0.5748], ["O", "4e", 0.2217, 0.0466, 0.3434], ["O", "4e", 0.2683, 0.1966, 0.6136], ["O", "4e", 0.3068, 0.6419, 0.2838], ["O", "4e", 0.4187, 0.6481, 0.0304]], "relaxed_in": "r²SCAN", "starting_structure": "a calculated one from the Materials Project"}, "ground_state": {"method": "r²SCAN", "program": "our DFT code", "energy_above_hull_meV_per_atom": 10, "magnetic_order": "none"}, "notes_on_the_results": {"notes": ["Charges from +1 to −1 were calculated, in a supercell of 80 atoms whose images lie 11.9 Å apart. There, at one mean-value k-point, away from Γ, VASP relaxed ten defect structures with PBEsol, and then, with r²SCAN, the best at each charge that the defect held. A relaxation stops, often at its first step in the second functional, once it is predicted to gain under 4 meV more in the first or 8 meV in the second, and that gain is counted. One that runs out of steps may have up to 50 meV left. The size correction (after Kumagai and Oba) uses a static permittivity of 22 to 86 by axis. Of three sites it is on the one that is lowest at a charge of −1, by 0.08 and 0.19 eV in PBEsol. Its other charges were started only there, and on another site its levels may differ. Of the four sites that Bi has, only three were calculated.", "Aligned by the mean electrostatic potential, HSE06's valence-band top lies 0.45 eV below r²SCAN's, and its conduction-band bottom 0.18 eV above r²SCAN's, whose gap is 2.71 eV with the supercell's settings. These values leave out spin–orbit coupling, which narrows the ground state's gap by 0.24 eV. Unless it is said below, a deep level stays put while those edges move, so its depth changes by that edge's shift.", "The level (+1/−1) takes more than one electron at once (negative U), and there the charge 0 lies 0.17 eV higher.", "At a charge of −1, it has 5 O at 2.13 to 2.63 Å, where Bi had 5 O at 2.11 to 2.57 Å. At a charge of +1, it has 5 O at 2.01 to 2.15 Å, where Bi had 5 O at 2.11 to 2.57 Å, and lies 0.4 Å off the site.", "At a charge of 0 the defect can capture an electron from the conduction-band bottom, which frees 1.91 eV. The atoms then move, by 5.1 amu^½ Å in mass-weighted distance, and give 0.99 eV to phonons, so the emission peaks at 0.93 eV. Of that relaxation, 0.26 eV is the correction for the cell's size, mostly for the ions' polarisation beyond it. The motion and its forces are only those within the cell. By the forces that set off that motion, the phonons' mean energy is 43 meV, and so the Huang–Rhys factor is 23. That makes the band 0.49 eV wide at half its height in the cold, and 0.59 eV at 300 K. The two states' parabolas cross 0.22 eV up, which is the classical barrier to capture without light. Any error in HSE06's gap passes into these energies. This capture is at the level (0/−1), 1.43 eV above the valence-band top and 1.91 eV below the conduction-band bottom. That isn't among the levels above, since the state at a charge of 0 misses being stable by 0.17 eV where it comes nearest. In that state, with one unpaired electron and 55% of the atoms' spin on one Sn and one O, it has 5 O at 2.04 to 2.45 Å, where Bi had 5 O at 2.11 to 2.57 Å. Stiff modes rule the phonons' mean energy, so the Huang–Rhys factor is a lower bound. The electron is taken from its band's edge, though by this method it first traps itself in this crystal, by perhaps 0.28 eV, which would lower the zero-phonon line by as much. In our tests in GaN, this method's emission peaks were 0.15 to 0.9 eV too low.", "O₂ is taken as no richer than at 1000 K and 1 bar, and all else is at 0 K. With the Fermi level less than 0.01 eV below the conduction-band bottom its energy is below zero, so it would form until it had pushed the Fermi level back.", "The remaining notes are on the crystal's structure and ground state.", "The crystal lies 10 meV per atom above another structure of this formula, a measured one (COD 1526458) in space group P2_1/c too but with its atoms arranged differently.", "The ground state's band edges weren't searched for again with spin–orbit coupling, so its gap with that may be too wide.", "Without spin–orbit coupling, a wide gap in r²SCAN of an oxide of Bi is typically within about 10% of the measured edge of absorption."], "on_the_method": {"known_error": "Twenty donors' levels were 0.15 eV from measured ones on average, but the seven deeper than 0.1 eV were 0.4 off and the worst 1.4; formation energies were 0.5 eV off for Schottky and Frenkel pairs, nearly all in halides, and a like calculation of neutral oxygen vacancies was 0.8 eV off."}}, "run_times": {"this_property": ["Our DFT code, r²SCAN single point, 2 runs (40 atoms): 8 s (18 k-points) and 15 s (60 k-points) on 16 vCPUs (AMD EPYC).", "Our DFT code, HSE06 single point with band energies (40 atoms, 18 k-points, bands at 3 k-points): 5.5 min on 32 vCPUs (AMD EPYC).", "Our DFT code, r²SCAN single point with band energies (40 atoms, 36 k-points, bands at 4 k-points): 13 s on 16 vCPUs (AMD EPYC).", "Our DFT code, r²SCAN DFPT Γ-point phonons, permittivity and Born charges with their ground state (40 atoms, 24 k-points, further k-points of its own for the field's response): 4.1 min on 16 vCPUs (AMD EPYC).", "Our DFT code, r²SCAN DFPT Γ-point phonons with their ground state (40 atoms, 90 k-points): 15 min on 16 vCPUs (AMD EPYC).", "pydefect, finite-size charge corrections, 19 runs: 2 to 3 s each on 4 vCPUs (AMD EPYC), summing to 41 s.", "Its runs, timed or not, include those on the perfect crystal, and any on an element, but not those behind its hull of competing phases."]}}